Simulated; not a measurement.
{"formula": "NiPd12Au6", "space_group": "R-3", "property": "magnetic ground state among collinear orders", "method": {"name": "r²SCAN", "program": "dft", "known_error": "On metals of V to Ni other than oxides and halides in our tests, it told rightly whether a magnet has a net moment or is an antiferromagnet in 82 of 96, made strong magnets' net moments 14% too large on average, and gave moments to 13 of 22 that have no magnetic order. Its competing phases and elements may have used any of our builds. Put on one zero, their energies agreed within 0.13 meV per atom in nine of ten, but about one magnetic run in fifty ended in another state."}, "notes": ["The moments are spins alone, and a site's is that within a sphere whose radius is about 0.4 of its atom's shortest bond.", "A label such as Pd1 counts that element's sites, in the structure's order.", "The values with spin–orbit coupling rest on a further run, with no atom moved and the spins started along c. All the others leave it out.", "Moments that are too large can reverse the polarisation's sign, as they do in iron.", "In our tests r²SCAN made most magnetic metals' net moments too large, a few by over half. A weak moment can be several times too large, and even a large one may not be real."], "caution": "Some of these results are doubtful; see the notes after them.", "structure": {"cell": {"a": 12.248, "c": 6.839}, "sites": [["Ni", "3a", 0, 0, 0], ["Pd", "18f", 0.0173, 0.1365, 0.6735], ["Pd", "18f", 0.0745, 0.5624, 0.6645], ["Au", "18f", 0.0342, 0.2794, 0.3374]], "relaxed_in": "r²SCAN", "starting_structure": "a calculated one from the Alexandria database"}, "values": {"magnetic_order": "ferromagnetic", "kind_of_order_is_decided_in_this_method": true, "net_moment_μB_per_formula_unit": 3.58, "magnetisation_T": 0.14, "site_moments_μB": {"Ni": 1.36, "Pd1": 0.21, "Pd2": 0.18}, "spin_polarisation_at_fermi_level_percent": -58, "with_spin_orbit": {"sizes_of_spin_moments_μB": {"Ni": 1.34, "Pd": 0.17}, "net_spin_moment_μB_per_formula_unit": 3.24}, "without_it_on_the_same_k_points": {"sizes_of_spin_moments_μB": {"Ni": 1.35, "Pd": 0.18}, "net_spin_moment_μB_per_formula_unit": 3.41}, "list_of_orders": [{"order": "parallel spins", "energy_meV_per_magnetic_atom": 0}, {"order": "spins opposed in none of the Ni–Ni pairs at 6.84 Å and 1/3 at 7.43 Å", "energy_meV_per_magnetic_atom": 19.3}, {"order": "spins opposed in none of the Ni–Ni pairs at 6.84 Å and 2/3 at 7.43 Å", "energy_meV_per_magnetic_atom": 39}, {"order": "spins opposed in all of the Ni–Ni pairs at 6.84 Å and 1/3 at 7.43 Å", "energy_meV_per_magnetic_atom": 47}]}, "ground_state": {"method": "r²SCAN", "program": "dft", "energy_above_hull_meV_per_atom": 20}, "notes_on_the_results": {"notes": ["By their coarse meshes of k-points, the list's energies can be several meV off.", "The polarisation is averaged over about 0.1 eV, and is negative since it favours the minority spin.", "This is the lowest state found from six collinear starts. The list's distances and energies, per Ni, are from rougher runs with fewer k-points, on the structure relaxed from parallel spins. With the full k-points, and relaxed only where that promised a gain, the best other state of short period (spins opposed in none of the pairs at 6.84 Å and 2/3 at 7.43 Å) lies 47 meV per Ni higher. An order that turns over less often, as with two layers up and two down, or unevenly, as with one spin in four, lies closer to parallel spins, at +19.8 meV per Ni with the full k-points, but isn't counted as the best other state. The list leaves out further states, from +59 up."]}}